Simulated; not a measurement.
{"conductor": "TaAs (TaAs type)", "space_group": "I4_1md (109)", "shape": "a free-standing (001) film whose faces are the two unlike sides of one cut, with the upper ending in Ta", "atoms_in_the_bare_cut's_repeat": "Ta2As2", "nominal_thickness_nm_at_r²SCAN's_lattice": 0.59, "series": ["The (001) films of TaAs (TaAs type) whose faces are the two unlike sides of one cut, with the upper ending in Ta"], "about": "The ballistic conductance counts the channels that are open along the current, with the atoms at rest. It's the most that this perfect periodic structure could pass, with ideal contacts, and isn't a resistivity: a real line conducts far less once it's longer than a mean free path, and roughness can scatter its surface's states most.", "method": "Plane-wave PAW DFT in VASP, in r²SCAN, PBEsol and RPBE, at 450 eV, with the datasets As and Ta_pv, about 15 Å of vacuum and no dipole correction. The structure is r²SCAN's, and in PBEsol and RPBE it's scaled evenly to that method's own bulk volume, without being relaxed again. The self-consistent run, which gives the work function, has a Gaussian smearing of 0.06 eV, and k-points that span 60 Å or more. In its fixed potential we took the bands and their slopes at 3499 k-points in r²SCAN, on a mesh that is 4 times as fine near the Fermi level. Our own script then continued each level linearly across its cell of that mesh, found the chemical potential at 300 K, and averaged the number of open channels over the electrons' energies. The bulk's values are calculated likewise, along the same direction, with our tests' finer mesh and shorter step, which may still leave them a few per cent too high. The nominal thickness is that of a layer that holds the conductor's atoms at the bulk's mean volume for an atom. The excess energy is at 0 K, over as much of the bulk crystal as its atoms make. 1 fΩ m² is 10⁻¹⁵ Ω m², and one quantum is 77.5 µS.", "structure_found_by": "It's a flat cut through the crystal. It keeps r²SCAN's bulk lattice along its plane, in the shortest repeat. PBEsol relaxed all its atoms, both as cut and from a shaken start with no symmetry. The shaken one ended no lower, to within 4 meV, so r²SCAN then relaxed the other. Longer repeats and other packings weren't searched, so it needn't be the lowest form, and a real film might reconstruct or break up. r²SCAN's relaxation has 0.1 eV of smearing, and k-points that span 40 Å or more. With those it also tried a start with parallel moments and one with mixed signs. The cell is 0.014 eV lower with moments, so it was relaxed again with them, and the other methods start from those. Each method's final run also started from larger moments, whose state is taken, with no further relaxation, if it's over 3 meV lower. Another magnetic order may be lower still.", "tests": "Our sums gave free electrons' exact conductance within 1% in one, two and three dimensions, but they can miscount at a node or a small gap, usually upwards, unless the mesh there is very fine. Several metals' bulk conductances are within about 1% of those that a second code, our DFT code, gave by another method, and CoSi's and CuAl2's within 3%. A finer mesh moved most tested bulks' by at most about 1%. In seven films, of Cu, Ru, Mo, NiAl, MoP, CoSi and NbAs, a cutoff of 600 eV, 5 Å more vacuum, denser k-points or a finer mesh for the bands moved r²SCAN's conductance by at most 1.1%, its excess energy by 0.4% and its work function by 0.03 eV (0.7%). ", "lab_check": "The conductance hasn't been checked against measurements. The work functions missed our check, on 24 clean faces of ten elements, in films of 1.5 nm or more, against Derry, Kern and Worth's recommended values (as arXiv:1902.07811 quotes them). On average r²SCAN's were 0.28 eV (5.9%) off, PBEsol's 0.20 eV (4.2%) and RPBE's 0.41 eV (8.7%), mostly too low, where our mark was 5%. Their changes between faces were 38 to 43% off, against a mark of 35%, though about 89% had the right sign.", "doubts": ["Some of these results are doubtful; see the notes after them."], "results": {"r²SCAN": {"ballistic_conductance_along": {"[010]": {"in_quanta_of_2e2_over_h_per_nm_of_width": 3.24, "per_area_of_the_cross_section_per_fOhm_m2": 0.429, "the_bulk's_per_fOhm_m2": 0.0381, "over_the_bulk's": 11.3, "quanta_with_the_chemical_potential_shifted_by_eV": {"-0.2": 4.21, "-0.1": 3.6, "+0.1": 3.07, "+0.2": 3.1}, "percent_in_the_up_spin": 60, "conductivity_over_the_bulk's_if_all_states_had_one_lifetime": 6.84}, "[100]": {"in_quanta_of_2e2_over_h_per_nm_of_width": 4.44, "per_area_of_the_cross_section_per_fOhm_m2": 0.587, "the_bulk's_per_fOhm_m2": 0.0381, "over_the_bulk's": 15.4, "quanta_with_the_chemical_potential_shifted_by_eV": {"-0.2": 6.04, "-0.1": 4.93, "+0.1": 4.25, "+0.2": 4.28}, "percent_in_the_up_spin": 62, "conductivity_over_the_bulk's_if_all_states_had_one_lifetime": 11.5}}, "density_of_states_at_the_chemical_potential_per_eV_and_atom_of_the_conductor": 0.604, "the_bulk's_density_of_states": 0.0314, "mean_of_the_two_faces'_work_functions_eV": 4.4, "excess_energy_eV_per_atom": 0.837, "excess_energy_per_nominal_surface_J_m2": 2.26, "moments_in_the_atoms'_spheres_muB": {"least": -0.04, "most": 0.32, "sum": 0.27}}, "PBEsol": {"lengths_scaled_by": 0.994, "ballistic_conductance_along": {"[010]": {"in_quanta_of_2e2_over_h_per_nm_of_width": 3.47, "per_area_of_the_cross_section_per_fOhm_m2": 0.461, "the_bulk's_per_fOhm_m2": 0.0376, "over_the_bulk's": 12.3, "quanta_with_the_chemical_potential_shifted_by_eV": {"-0.2": 4.73, "-0.1": 3.88, "+0.1": 3.52, "+0.2": 4.18}, "percent_in_the_up_spin": 60, "conductivity_over_the_bulk's_if_all_states_had_one_lifetime": 7.29}, "[100]": {"in_quanta_of_2e2_over_h_per_nm_of_width": 4.81, "per_area_of_the_cross_section_per_fOhm_m2": 0.639, "the_bulk's_per_fOhm_m2": 0.0376, "over_the_bulk's": 17.0, "quanta_with_the_chemical_potential_shifted_by_eV": {"-0.2": 6.48, "-0.1": 5.7, "+0.1": 4.81, "+0.2": 5.92}, "percent_in_the_up_spin": 60, "conductivity_over_the_bulk's_if_all_states_had_one_lifetime": 11.7}}, "density_of_states_at_the_chemical_potential_per_eV_and_atom_of_the_conductor": 0.7, "the_bulk's_density_of_states": 0.0321, "mean_of_the_two_faces'_work_functions_eV": 4.44, "excess_energy_eV_per_atom": 0.889, "excess_energy_per_nominal_surface_J_m2": 2.43, "moments_in_the_atoms'_spheres_muB": {"least": -0.01, "most": 0.22, "sum": 0.21}}, "RPBE": {"lengths_scaled_by": 1.0099, "ballistic_conductance_along": {"[010]": {"in_quanta_of_2e2_over_h_per_nm_of_width": 3.35, "per_area_of_the_cross_section_per_fOhm_m2": 0.439, "the_bulk's_per_fOhm_m2": 0.0378, "over_the_bulk's": 11.6, "quanta_with_the_chemical_potential_shifted_by_eV": {"-0.2": 4.54, "-0.1": 3.74, "+0.1": 3.16, "+0.2": 3.4}, "percent_in_the_up_spin": 60, "conductivity_over_the_bulk's_if_all_states_had_one_lifetime": 7.07}, "[100]": {"in_quanta_of_2e2_over_h_per_nm_of_width": 4.61, "per_area_of_the_cross_section_per_fOhm_m2": 0.604, "the_bulk's_per_fOhm_m2": 0.0378, "over_the_bulk's": 16.0, "quanta_with_the_chemical_potential_shifted_by_eV": {"-0.2": 6.28, "-0.1": 5.34, "+0.1": 4.4, "+0.2": 4.88}, "percent_in_the_up_spin": 61, "conductivity_over_the_bulk's_if_all_states_had_one_lifetime": 11.6}}, "density_of_states_at_the_chemical_potential_per_eV_and_atom_of_the_conductor": 0.692, "the_bulk's_density_of_states": 0.0355, "mean_of_the_two_faces'_work_functions_eV": 4.24, "excess_energy_eV_per_atom": 0.733, "excess_energy_per_nominal_surface_J_m2": 1.94, "moments_in_the_atoms'_spheres_muB": {"least": -0.02, "most": 0.27, "sum": 0.25}}, "PBEsol+SOC": {"no_result": "It's magnetic in PBEsol, and we added spin–orbit coupling only where there are no moments."}}, "agreement_on_the_conductance_per_area": {"[010]": {"range_across_methods_as_percent_of_their_mean": 7, "it_is": "above the bulk's in every method"}, "[100]": {"range_across_methods_as_percent_of_their_mean": 9, "it_is": "above the bulk's in every method"}}, "inside_the_film": {"about": "In r²SCAN. The shares of the conductance along [010] weigh each state by its projections on the atoms' spheres, which favour d orbitals.", "layers": 4, "spacings_of_the_top_layers_in_the_bulk_and_here_A": [[0.968, 0.495], [1.962, 2.061], [0.968, 1.043]], "percent_of_the_conductance_by_layer_from_the_top": [["Ta", 47.7], ["As", 5.9], ["Ta", 29.8], ["As", 16.5]]}, "structure_in_r²SCAN": {"repeat_A": [[3.4446, 0.0, 0.0], [0.0, 3.4446, 0.0]], "currents'_directions": {"[010]": [1.0, 0.0, 0.0], "[100]": [0.0, -1.0, 0.0]}, "atoms_A": [["As", 1.722, 0.0, 7.513], ["Ta", 0.0, 1.722, 8.556], ["As", 1.722, 1.722, 10.618], ["Ta", 0.0, 0.0, 11.113]], "their_moments_muB": [0.01, -0.05, -0.02, 0.31]}, "notes_on_the_results": {"doubts": ["It has moments in r²SCAN, unlike the bulk in these runs. r²SCAN tends to overestimate a metal's moments, so they may be too large or spurious."]}, "run_times": ["r²SCAN relaxation of a bulk crystal, in VASP, 2 runs (4 atoms): 40 to 210 s each on 16 vCPUs (AMD EPYC, Intel Xeon).", "r²SCAN bands of a bulk crystal, in VASP (4 atoms): 4,502 s on 32 vCPUs (Intel Xeon).", "PBEsol relaxation of a bulk crystal, in VASP, 2 runs (4 atoms): 20 to 116 s each on 16 vCPUs (AMD EPYC).", "PBEsol bands of a bulk crystal, in VASP (4 atoms): 2,964 s on 32 vCPUs (AMD EPYC).", "RPBE relaxation of a bulk crystal, in VASP, 2 runs (4 atoms): 23 to 119 s each on 16 vCPUs (AMD EPYC).", "RPBE bands of a bulk crystal, in VASP (4 atoms): 3,345 s on 32 vCPUs (AMD EPYC).", "PBEsol bands with spin–orbit coupling of a bulk crystal, in VASP (4 atoms): 20,873 s on 32 vCPUs (Intel Xeon).", "PBEsol relaxation of a film, in VASP, 2 runs (4 atoms): 135 to 140 s each on 16 vCPUs (AMD EPYC, Intel Xeon).", "r²SCAN relaxation of a film, in VASP, 2 runs (4 atoms): 162 to 542 s each on 16 vCPUs (AMD EPYC).", "r²SCAN single point of a film, in VASP, 3 runs (4 atoms): 151 to 269 s each on 16 vCPUs (AMD EPYC).", "r²SCAN bands of a film, in VASP (4 atoms): 7,640 s on 16 vCPUs (AMD EPYC).", "r²SCAN single point of a bulk crystal, in VASP (4 atoms): 140 s on 16 vCPUs (AMD EPYC).", "PBEsol bands of a film, in VASP (4 atoms): 1,852 s on 16 vCPUs (Intel Xeon).", "PBEsol single point of a film, in VASP (4 atoms): 88 s on 16 vCPUs (AMD EPYC).", "PBEsol single point of a bulk crystal, in VASP (4 atoms): 45 s on 16 vCPUs (Intel Xeon).", "RPBE bands of a film, in VASP (4 atoms): 1,281 s on 16 vCPUs (AMD EPYC).", "RPBE single point of a film, in VASP (4 atoms): 121 s on 16 vCPUs (AMD EPYC).", "RPBE single point of a bulk crystal, in VASP (4 atoms): 52 s on 16 vCPUs (AMD EPYC)."]}